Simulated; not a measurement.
{"material": "amorphous In₄₉W₁₉Sn₁₈Zn₁₄ oxide", "nominal_atomic_percent": {"In": 17.47, "O": 64.35, "Sn": 6.42, "W": 6.77, "Zn": 4.99}, "how_its_cells_were_made": "The learned potential PET-MAD-S 1.6 cooled 6 melts of about 103 atoms (starting temperature 3100 to 3500 K) at 68 to 76 K/ps, with its pressure corrected to DFT's, to 45% of their starting temperature, and then to 300 K in a few ps. VASP, in r²SCAN+rVV10 without spin, then relaxed each glass's atoms and volume at 0 K. Springs kept the hot anions from pairing. So fast a quench leaves more disorder than a real glass has, and the composition may really crystallise or unmix.", "cell": "Number 3 of 6. One cell's values scatter about the glass's.", "atoms_in_the_cell": {"In": 18, "O": 67, "Sn": 7, "W": 7, "Zn": 5}, "structure": {"method": "A learned potential's quench, last relaxed in r²SCAN+rVV10 by our DFT code.", "cubic_cell_side_angstrom": 11.163, "positions_angstrom": {"In": [[2.42, 3.48, 1.83], [8.87, 9.6, 0.75], [1.39, 2.19, 4.67], [6.12, 0.06, 4.81], [8.45, 9.59, 4.16], [6.65, 1.98, 8.16], [5.56, 5.13, 8.09], [10.9, 6.64, 0.73], [2.0, 0.23, 7.24], [5.9, 8.45, 2.19], [4.84, 5.62, 4.3], [7.86, 3.9, 5.37], [8.98, 9.41, 7.5], [6.07, 0.58, 10.99], [6.3, 7.86, 6.42], [0.32, 3.17, 10.67], [4.92, 5.5, 0.51], [0.28, 9.16, 3.64]], "O": [[9.7, 7.84, 4.27], [9.46, 2.7, 6.12], [2.69, 1.81, 3.07], [1.96, 5.23, 2.81], [3.31, 4.19, 4.83], [0.8, 5.08, 0.07], [5.74, 1.36, 6.35], [0.34, 1.28, 6.54], [8.23, 0.77, 4.59], [6.95, 4.8, 9.7], [4.07, 10.65, 4.31], [4.16, 0.19, 0.78], [5.96, 7.41, 0.13], [8.29, 7.41, 6.87], [0.65, 6.69, 5.81], [7.88, 3.26, 3.3], [10.18, 10.17, 5.45], [1.59, 9.98, 10.56], [5.4, 8.21, 4.4], [2.49, 2.8, 11.08], [5.22, 2.08, 9.74], [10.12, 4.91, 7.94], [1.25, 10.7, 2.39], [8.08, 7.88, 2.27], [1.64, 3.87, 8.71], [10.62, 8.1, 7.78], [4.7, 3.81, 1.92], [4.12, 8.92, 6.53], [5.47, 1.55, 3.36], [6.8, 9.76, 0.44], [10.69, 2.18, 9.05], [8.85, 0.39, 7.22], [4.13, 4.91, 9.76], [10.32, 10.25, 9.05], [3.59, 8.99, 2.53], [4.95, 9.9, 9.68], [5.72, 7.39, 8.58], [7.56, 0.78, 9.53], [9.61, 5.56, 2.18], [8.97, 6.38, 10.88], [9.7, 0.37, 0.42], [9.26, 5.45, 5.03], [7.07, 6.05, 3.87], [7.07, 3.8, 7.27], [10.77, 1.28, 3.99], [0.81, 7.7, 2.23], [0.73, 3.84, 5.66], [0.37, 2.51, 1.52], [7.22, 9.68, 5.99], [3.13, 6.62, 0.36], [7.76, 9.02, 9.28], [2.79, 1.03, 8.92], [3.01, 7.13, 4.39], [6.87, 2.0, 1.13], [1.18, 7.35, 9.57], [6.74, 10.14, 3.13], [2.94, 1.43, 5.84], [4.32, 3.48, 7.56], [9.24, 3.51, 11.0], [1.83, 9.4, 5.03], [9.82, 10.12, 2.62], [1.66, 9.53, 7.97], [6.93, 4.79, 1.28], [4.79, 6.55, 2.42], [5.34, 6.09, 6.27], [5.85, 3.75, 4.6], [10.45, 8.53, 11.04]], "Sn": [[2.72, 7.05, 2.23], [0.05, 3.32, 7.48], [3.42, 2.92, 9.31], [10.8, 0.76, 2.03], [4.41, 2.78, 5.72], [3.21, 11.11, 2.48], [10.03, 6.42, 6.72]], "W": [[0.48, 9.01, 9.55], [6.15, 8.58, 9.88], [8.11, 4.85, 11.04], [9.66, 0.91, 5.69], [3.69, 8.86, 4.83], [6.29, 2.91, 2.53], [8.73, 6.48, 3.42]], "Zn": [[3.22, 10.94, 10.29], [1.16, 8.29, 6.63], [1.66, 5.36, 4.82], [2.19, 5.71, 9.98], [9.47, 0.81, 9.62]]}}, "density": {"method": "The volume that VASP's r²SCAN+rVV10 gave after the learned potential's quench.", "known_error": "It was 4% from the measured density (root mean square) in 45 oxide glasses and dense films.", "g_per_cm3": 6.67}, "thermal_conductivity": {"method": "Calculated by the harmonic theory of Allen and Feldman, in r²SCAN+rVV10 without spin, by our plane-wave PAW DFT code. That relaxed the cell's atoms again at its volume, to 0.003 eV/Å, and found its force constants by perturbation theory, at 500 eV and Γ. They were interpolated to 4×4×4 wavevectors, with the long-ranged forces of the Born charges. A mode's diffusivity sums its couplings to the others by the heat flux, and we gave that sum's delta function a Gaussian's standard deviation of 0.93 meV, which is four spacings of the lower half of the modes. The modes have Bose–Einstein statistics, and the structure is frozen at every temperature. Anharmonicity, the long free paths of sound waves, any electrons' heat and a film's interfaces are left out.", "known_error": "It usually reads low, and it failed its check on films. For about 55 bulk oxide glasses at room temperature, it gave a median 0.8 of the measured value, and 0.65 to 1.1 for eight in ten. About a quarter of those were measured as diffusivities, which we multiplied by our own heat capacities. For 19 oxide and nitride films the median was 0.8 too, but that range was 0.5 to 1.6, and it predicted the changes between one laboratory's films no better than assuming none. In–Zn and In–Ga–Zn oxides read 0.45 to 0.75, and no oxide of Hf or Zr could be checked. Other temperatures are nearly unchecked, and the cold values can be much lower still, as Si₃N₄'s was at 100 K.", "at_300_k_w_per_m_k": 0.674, "along_x_y_and_z_at_300_k_w_per_m_k": [0.675, 0.67, 0.678], "by_temperature_w_per_m_k": {"100 K": 0.4, "150 K": 0.512, "200 K": 0.586, "250 K": 0.638, "300 K": 0.674, "400 K": 0.72, "500 K": 0.745, "600 K": 0.76}}, "dielectric_response": {"method": "Perturbation theory in r²SCAN+rVV10 by our DFT code, on a shifted 2×2×2 mesh, with the ions' part from the harmonic modes at Γ. One soft mode can dominate that part in a cell.", "known_error": "These weren't themselves checked against measurements. In 356 oxide cells both constants were a median 2% above those of a method in VASP, whose static constant erred by about 25% against measured oxides. That one was 1.6 to 1.8 times too high for five of nine films with much La or Zr, and only 0.4 to 0.6 of the four highest measured constants, those of Nb₂O₅, SrTa₂O₆, LaLuO₃ and a bismuth borate.", "electronic_dielectric_constant": 4.24, "static_dielectric_constant": 16.8, "mean_born_charges_e": {"In": 3.42, "O": -2.1, "Sn": 4.03, "W": 5.58, "Zn": 2.34}}, "run_times": ["r²SCAN+rVV10 relaxation, perturbation theory with a field and Allen–Feldman sums in our DFT code (104 atoms): 803 s on 16 vCPUs (AMD EPYC)."]}